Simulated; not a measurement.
{"formula": "Ba2YGaTe5", "space_group": "Cmc2_1", "property": "surface energy and band edges", "of": {"face": "(1 0 0)", "termination": "half a plane of Ba2YGaTe5, with Ba2YGaTe5 at 2.23 Å beneath it as cut"}, "method": {"name": "r²SCAN+rVV10 on a slab", "program": "dft", "known_error": "In our r²SCAN tests on ten faces, ionisation energies were 0.8 eV too low on average and up to 1.7 (MgO and ZnO), and seven faces' affinities 0.4 eV off on average and up to 1.2; the surface energy is untested."}, "notes": ["The cut leaves half of one plane on each side, and a face that ends in a whole plane can have very different values.", "The cut breaks 8.4 Ba–Te (3.42 to 3.67 Å), 2.8 Y–Te (3.03 to 3.14 Å) and 1.4 Ga–Te (2.72 Å) bonds per nm², for the two new faces together.", "The slab is bare and stoichiometric. A learned potential (PET-OMat) chose its cut and starting positions, from which r²SCAN+rVV10 relaxed it, with its middle held. A reconstruction may have been missed.", "The remaining notes are on the crystal's structure and ground state.", "Without spin–orbit coupling, a narrow gap in r²SCAN+rVV10 of a compound of Sb, Te, Hg or Tl can be too wide as well as too narrow.", "With spin–orbit coupling a gap in r²SCAN+rVV10 is usually too narrow, so it needn't be nearer the real one than the gap without."], "values": {"surface_energy_J_per_m2": 0.67, "ionisation_energy_eV": 4.66, "electron_affinity_eV": 3.96, "gap_at_face_eV": 0.7, "tensile_surface_stress_averaged_over_directions_N_per_m": 0.2, "outer_atoms_move_out_from_slab_middle_A": {"Ba": -0.11, "Y": -0.52, "Ga": -0.53, "Te": {"least": -0.05, "greatest": 0.42}}}, "structure": {"cell": {"a": 4.467, "b": 20.16, "c": 14.149}, "sites": [["Ba", "4a", 0, 0.1215, 0], ["Ba", "4a", 0, 0.1268, 0.3612], ["Y", "4a", 0, 0.204, 0.6625], ["Ga", "4a", 0, 0.4405, 0.2609], ["Te", "4a", 0, 0.0439, 0.653], ["Te", "4a", 0, 0.2969, 0.0175], ["Te", "4a", 0, 0.3126, 0.3168], ["Te", "4a", 0, 0.3518, 0.6795], ["Te", "4a", 0, 0.4984, 0.9207]], "relaxed_in": "r²SCAN+rVV10", "starting_structure": "a measured one from the Crystallography Open Database", "slab": {"atoms": 144, "thickness_A": 17.9, "surface_cell": {"a": 14.15, "b": 20.16, "gamma": 90.0}}}, "ground_state": {"method": "r²SCAN+rVV10", "program": "dft", "energy_above_hull_meV_per_atom": 0, "magnetic_order": "none"}, "notes_on_the_results": {"notes": ["HSE06 wasn't run on this slab, and so gives no band edges, but it gives the crystal a gap of 1.08 eV.", "The values leave out spin–orbit coupling, which takes the crystal's gap from 0.70 to 0.47 eV, and can move both band edges.", "Another cut of this face gives 0.71 J/m²."]}, "run_times": {"this_property": ["The learned potential PET-OMat, first guess at the structure, which DFT may not use (18 atoms): 10 s on 4 vCPUs (AMD EPYC).", "The learned potential PET-OMat, screening and relaxations of candidate slabs, 4 runs (at most 128 atoms): from 56 s (1 face) to 6.5 min (15 faces) on 16 vCPUs, summing to 10 min.", "r²SCAN+rVV10 relaxation in a fixed cell, 2 runs (36 atoms, 10 k-points, cell with vacuum): 8.0 min (5 steps) and 10 min (6 steps) on 4 vCPUs.", "r²SCAN+rVV10 relaxation in a fixed cell (54 atoms, 10 k-points, cell with vacuum, 6 steps): 2.2 min on 16 vCPUs (AMD EPYC).", "r²SCAN+rVV10 single point, 6 runs: from 76 s (18 atoms, 63 k-points) to 10 min (18 atoms, 390 k-points) on 4 vCPUs (Intel Xeon), summing to 24 min.", "r²SCAN+rVV10 single point, 2 runs (cell with vacuum): 1.8 min (54 atoms, 14 k-points) and 3.1 min (36 atoms, 78 k-points) on 16 vCPUs.", "r²SCAN+rVV10 single point with band energies (54 atoms, 14 k-points, bands at 21 k-points, cell with vacuum): 3.1 min on 16 vCPUs (AMD EPYC).", "r²SCAN+rVV10 single point with band energies (18 atoms, 40 k-points, bands at 1 k-point): 47 s on 4 vCPUs (Intel Xeon 6975P-C).", "HSE06 single point with band energies (18 atoms, 24 k-points, bands at 1 k-point): 47 s on 32 vCPUs (AMD EPYC).", "r²SCAN+rVV10 single point with band energies (18 atoms, 24 k-points, bands at 1 k-point): 28 s on 4 vCPUs (AMD EPYC).", "r²SCAN+rVV10 single point with band energies, 3 runs (cell with vacuum): from 3.1 min (54 atoms, 14 k-points, bands at 21 k-points) to 13 min (144 atoms, 4 k-points, bands at 9 k-points) on 16 vCPUs (AMD EPYC), summing to 29 min.", "r²SCAN+rVV10 single point with band energies (108 atoms, 28 k-points, bands at 17 k-points, cell with vacuum): 15 min on 32 vCPUs (AMD EPYC).", "r²SCAN+rVV10 single point, 21 runs: from 23 s (36 atoms, 8 k-points, cell with vacuum) to 10 min (72 atoms, 42 k-points, cell with vacuum) on 16 vCPUs, summing to 58 min.", "r²SCAN+rVV10 single point, 2 runs (108 atoms, 28 k-points, cell with vacuum): 4.9 to 8.6 min each on 32 vCPUs (AMD EPYC).", "HSE06 single point, 3 runs (cell with vacuum): from 2.4 min (36 atoms, 8 k-points) to 26 min (72 atoms, 6 k-points) on 16 vCPUs (AMD EPYC), summing to 32 min.", "r²SCAN+rVV10 relaxation in a fixed cell, 7 runs (cell with vacuum): from 1.7 min (54 atoms, 10 k-points, 5 steps) to 34 min (144 atoms, 4 k-points, 9 steps) on 16 vCPUs (AMD EPYC), summing to 75 min.", "r²SCAN+rVV10 relaxation in a fixed cell (108 atoms, 15 k-points, cell with vacuum, 7 steps): 8.8 min on 32 vCPUs (AMD EPYC).", "Together these used 80 vCPU-hours.", "These runs were for 8 cuts of its faces together."]}}